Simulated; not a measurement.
{"material": "amorphous SiO₂/largely crystalline HfO₂ with an oxide layer of 50% Al and 50% Sc", "family": "dipole layers between amorphous silica and largely crystalline hafnia", "design": {"dopant": "Sc", "codopant": "Al", "share": 50}, "added_cations_1e14_per_cm2": {"Al": 3.63, "Sc": 3.63}, "method": "Learned potentials made this structure. NEP89 quenched the two films, and PET-MAD relaxed them, and then, with every mass set to 25 u, melted the middle of the stack at 5000 K, held it at 3200 K for 4.5 ps, cooled it to 1400 K in 9 ps and then to 100 K, and relaxed it. r²SCAN at 500 eV (PAW, Γ point, dipole correction) then relaxed it for up to 12 steps, towards 0.12 eV/Å. Atoms tagged 0 stayed where the potentials put them, and those tagged 2 moved as one body. The undoped stacks' and crystalline oxides' values were calculated beforehand in the DFT code, with the same PAW files. A threshold shift is the vacuum step of a blank, which is the same stack with a layer of HfO₂, less this stack's.", "check_against_measurements": "This method missed its check: for six elements, differences between mean shifts were 0.32 V off, where 0.25 was allowed and predicting no change gives 0.44. That supports a large change's direction, and not its size. The other quantities are unchecked. Measured with Al alone, in other stacks: +40 mV for each 10¹⁴/cm² (Suarez-Segovia et al., IEEE Electron Device Letters), and +0.12 V for 0.56 nm of its oxide (Zheng et al., IEEE Transactions on Electron Devices, 2022). Measured with Sc alone, in other stacks: −0.05 V for a whole film of its oxide, with fixed charge taken out (Adachi et al., ECS Transactions 11(4), 157, 2007).", "limits": "There is no silicon channel, gate metal or fixed charge, and the layer was put at the interface by hand. The potentials have no explicit long-range electrostatics. PET-MAD's energies favour large dipoles more than r²SCAN's do, so it probably exaggerates differences between layers. The slab's free faces can set its gap. The melt's height is fixed by an assumed volume for each oxide, which the added thickness mostly repeats.", "note": "This is one small glass. Its step scatters from glass to glass by 0.6 to 1.2 V, depending on the layer, so only the mean of many is a prediction. A state's shares are as the DFT code divides it among the atoms, and another division would give other shares.", "zero_of_the_shifts": "The blank only adds HfO₂ to HfO₂, which should shift nothing, yet its vacuum step lies 0.26 ± 0.05 V from that of the stack with no layer, for an unknown cause. So the zero of these shifts is unsure by about that much, and those from the blank were mostly more negative than the measured ones. This layer's mean shift is negative from the blank and positive from the stack with no layer, so the calculation doesn't show which way it moves a threshold.", "threshold_shift_of_all_cells_V": {"mean": -0.108, "standard_error": 0.071, "cells": 127, "mean_from_the_stack_with_no_layer": 0.156}, "r2SCAN": {"vacuum_step_hafnia_less_silica_eV": -2.024, "slab_gap_eV": 3.652, "highest_filled_state_shares": {"O": 0.94, "Si": 0.02, "Hf": 0.02, "Sc": 0.01, "Al": 0.01}, "lowest_empty_state_shares": {"O": 0.39, "Si": 0.0, "Hf": 0.57, "Sc": 0.04, "Al": 0.0}, "threshold_shift_V": 0.44, "largest_force_left_eV_per_angstrom": 0.263, "dopants": {"Al": {"effective_coordination_number": 4.42, "oxygen_bond_angstrom": 1.805, "share_of_its_oxygens_on_Si": 0.44, "share_of_its_oxygens_on_Hf": 0.56}, "Sc": {"effective_coordination_number": 4.87, "oxygen_bond_angstrom": 2.072, "share_of_its_oxygens_on_Si": 0.33, "share_of_its_oxygens_on_Hf": 0.6}}, "Si_O_Si_bridges": 41, "oxygens_on_one_Si": 14, "O_O_bonds": 0}, "structure_from_the_learned_potentials": {"cell_angstrom": [10.5, 10.5, 29.0], "elements": "O O Si O O O O Si O O O Si O O O Si O Si Si O O O O O O O Si O Si Si O O O Si O O Si O Si O Si O O O O Si O O Si O Si O O O O Si O O Si O O Si Si O O Si Si O Si Si O O O Hf O Hf O Hf Hf Hf Hf Hf O O O O O Hf O O O O O O O Hf O Hf O Hf O Hf O O Hf O Hf O Hf O O O Hf O O O O Hf O O O O O Hf O Hf Hf O O O Hf O Hf O O O O Hf O Hf O O O O O O Sc Al Al O Sc O O Al O O Sc O O Al O Sc O O", "tags": "01110110011110011111010011011001010100000110011000001100011110110000110111122212122222121112121122212221112212111122212212121121121111112222212111111111111111111111", "positions_angstrom": [[8.967, 6.445, 8.498], [9.687, 9.775, 13.395], [1.406, 4.378, 14.529], [5.066, 6.584, 10.189], [9.405, 0.626, 8.384], [2.215, 5.72, 14.915], [10.17, 7.136, 12.183], [9.169, 3.607, 6.629], [5.308, 5.463, 5.67], [9.305, 5.067, 10.66], [6.611, 10.183, 13.119], [6.102, 10.223, 14.688], [3.306, 7.703, 11.716], [7.286, 8.563, 8.262], [1.901, 3.538, 7.911], [9.978, 0.696, 12.559], [7.88, 10.336, 10.599], [2.038, 4.384, 9.258], [9.337, 10.358, 9.825], [2.627, 9.515, 9.917], [4.008, 9.13, 7.751], [3.648, 4.652, 9.334], [6.119, 5.39, 8.103], [0.86, 5.498, 9.171], [3.76, 2.416, 11.499], [6.122, 1.542, 11.339], [3.455, 10.267, 8.746], [8.515, 1.431, 12.558], [2.9, 9.259, 11.495], [6.698, 5.622, 6.551], [3.082, 10.198, 5.589], [10.343, 0.423, 10.97], [2.336, 0.606, 7.922], [7.278, 0.587, 11.933], [7.866, 4.524, 6.204], [0.595, 1.552, 13.282], [9.377, 0.523, 6.757], [7.292, 7.122, 6.195], [1.704, 3.716, 6.308], [3.676, 7.601, 5.455], [1.979, 0.696, 6.328], [1.672, 9.38, 12.504], [5.406, 1.101, 15.173], [3.804, 6.419, 7.635], [4.608, 0.813, 9.269], [2.854, 3.699, 11.84], [7.647, 4.958, 15.392], [8.884, 2.026, 6.305], [8.414, 7.812, 9.172], [9.402, 3.874, 8.214], [4.685, 5.792, 8.826], [0.396, 0.261, 6.18], [1.73, 3.676, 10.676], [1.306, 3.136, 15.651], [2.661, 4.949, 5.746], [9.754, 5.168, 9.119], [0.123, 4.007, 5.947], [7.942, 5.756, 12.751], [9.133, 4.339, 15.576], [3.692, 5.082, 11.938], [7.958, 7.351, 10.661], [7.172, 8.71, 6.628], [8.874, 6.341, 11.612], [2.095, 3.646, 13.278], [8.358, 9.813, 6.259], [4.127, 9.036, 6.134], [3.829, 6.07, 6.052], [2.122, 2.226, 5.752], [4.405, 6.519, 11.681], [4.617, 1.167, 10.933], [5.762, 9.239, 5.962], [9.662, 8.832, 9.385], [0.374, 4.258, 19.666], [8.853, 4.557, 18.882], [0.813, 1.581, 19.425], [3.944, 9.403, 22.01], [0.443, 5.522, 23.49], [2.192, 1.567, 23.113], [3.859, 8.576, 18.062], [7.44, 4.159, 22.02], [5.971, 6.549, 19.509], [2.193, 6.819, 23.118], [9.183, 5.57, 21.538], [7.445, 7.967, 23.545], [9.18, 0.319, 21.527], [0.442, 7.965, 23.541], [3.918, 9.612, 19.932], [0.442, 4.156, 22.015], [4.675, 0.007, 17.577], [2.175, 9.754, 18.015], [7.686, 9.664, 19.929], [5.695, 8.289, 21.729], [5.24, 8.853, 15.005], [2.191, 5.568, 21.535], [3.797, 6.96, 19.314], [2.286, 5.636, 19.444], [7.44, 2.714, 23.542], [7.442, 9.405, 22.01], [9.189, 3.043, 21.726], [9.632, 8.005, 19.017], [9.191, 8.289, 21.726], [0.441, 9.404, 22.012], [7.437, 0.272, 23.484], [8.953, 0.004, 17.653], [9.257, 9.309, 15.575], [7.367, 3.685, 17.519], [9.188, 1.568, 23.112], [5.69, 3.042, 21.729], [2.645, 0.742, 19.33], [5.694, 5.571, 21.536], [2.653, 2.025, 17.712], [8.104, 6.556, 19.087], [9.418, 0.72, 19.455], [9.41, 2.522, 18.269], [3.944, 0.269, 23.483], [2.194, 3.04, 21.723], [0.442, 2.712, 23.536], [7.937, 1.675, 16.878], [5.689, 0.32, 21.525], [3.943, 7.964, 23.54], [7.194, 4.159, 19.96], [2.192, 8.29, 21.726], [5.041, 3.036, 16.927], [5.694, 6.818, 23.123], [3.904, 4.278, 19.892], [5.522, 3.251, 18.937], [5.69, 1.565, 23.113], [6.944, 1.518, 18.757], [4.48, 1.644, 19.618], [0.434, 0.272, 23.483], [5.839, 10.449, 19.366], [2.791, 0.769, 15.372], [0.991, 3.126, 17.86], [0.711, 6.914, 19.195], [2.867, 7.758, 16.471], [0.075, 9.573, 19.864], [7.439, 5.522, 23.5], [9.191, 6.82, 23.122], [3.939, 2.712, 23.542], [3.942, 4.156, 22.017], [2.189, 0.317, 21.53], [7.545, 10.49, 15.57], [3.942, 5.522, 23.492], [9.81, 4.897, 17.024], [10.323, 4.89, 14.557], [5.25, 6.817, 13.019], [6.991, 6.542, 14.183], [1.248, 1.517, 14.863], [4.166, 1.431, 16.422], [5.841, 8.351, 18.624], [4.099, 7.089, 14.792], [0.28, 0.325, 15.755], [1.94, 4.936, 17.626], [0.337, 8.419, 13.101], [5.62, 5.331, 18.097], [9.01, 2.728, 15.572], [1.828, 9.624, 16.023], [0.692, 8.185, 14.87], [5.318, 5.831, 15.493], [6.122, 4.596, 16.49], [10.078, 8.095, 17.106], [0.99, 6.614, 16.346], [4.087, 10.356, 11.764], [8.2, 7.855, 14.951]]}, "structure_after_r2SCAN": {"cell_angstrom": [10.5, 10.5, 29.0], "elements": "O O Si O O O O Si O O O Si O O O Si O Si Si O O O O O O O Si O Si Si O O O Si O O Si O Si O Si O O O O Si O O Si O Si O O O O Si O O Si O O Si Si O O Si Si O Si Si O O O Hf O Hf O Hf Hf Hf Hf Hf O O O O O Hf O O O O O O O Hf O Hf O Hf O Hf O O Hf O Hf O Hf O O O Hf O O O O Hf O O O O O Hf O Hf Hf O O O Hf O Hf O O O O Hf O Hf O O O O O O Sc Al Al O Sc O O Al O O Sc O O Al O Sc O O", "tags": "01110110011110011111010011011001010100000110011000001100011110110000110111122212122222121112121122212221112212111122212212121121121111112222212111111111111111111111", "positions_angstrom": [[8.967, 6.445, 8.498], [9.866, 9.741, 13.291], [1.451, 4.254, 14.318], [5.167, 6.566, 10.162], [9.405, 0.626, 8.384], [2.18, 5.6, 14.779], [10.272, 7.116, 12.088], [9.169, 3.607, 6.629], [5.308, 5.463, 5.67], [9.301, 5.057, 10.655], [6.822, 9.958, 13.079], [6.39, 10.224, 14.646], [3.279, 7.618, 11.521], [7.286, 8.563, 8.262], [1.901, 3.538, 7.911], [10.091, 0.668, 12.467], [7.98, 10.237, 10.569], [2.03, 4.387, 9.258], [9.416, 10.303, 9.776], [2.619, 9.565, 9.949], [4.008, 9.13, 7.751], [3.637, 4.686, 9.371], [6.119, 5.39, 8.103], [0.86, 5.498, 9.171], [3.917, 2.401, 11.402], [6.229, 1.409, 11.357], [3.455, 10.267, 8.746], [8.61, 1.351, 12.504], [2.994, 9.218, 11.484], [6.698, 5.622, 6.551], [3.082, 10.198, 5.589], [10.457, 0.35, 10.894], [2.336, 0.606, 7.922], [7.395, 0.453, 11.912], [7.866, 4.524, 6.204], [0.716, 1.569, 13.111], [9.377, 0.523, 6.757], [7.292, 7.122, 6.195], [1.704, 3.716, 6.308], [3.676, 7.601, 5.455], [1.979, 0.696, 6.328], [1.916, 9.31, 12.678], [5.676, 1.153, 14.789], [3.804, 6.419, 7.635], [4.608, 0.813, 9.269], [3.025, 3.666, 11.774], [7.914, 5.078, 15.207], [8.884, 2.026, 6.305], [8.414, 7.812, 9.172], [9.402, 3.874, 8.214], [4.685, 5.792, 8.826], [0.396, 0.261, 6.18], [1.809, 3.697, 10.709], [1.415, 3.079, 15.501], [2.661, 4.949, 5.746], [9.754, 5.168, 9.119], [0.123, 4.007, 5.947], [7.958, 5.834, 12.718], [9.36, 4.364, 15.247], [3.834, 5.078, 12.006], [7.998, 7.382, 10.668], [7.172, 8.71, 6.628], [8.924, 6.355, 11.585], [2.387, 3.478, 13.26], [8.358, 9.813, 6.259], [4.127, 9.036, 6.134], [3.829, 6.07, 6.052], [2.122, 2.226, 5.752], [4.471, 6.541, 11.617], [4.728, 1.096, 10.914], [5.762, 9.239, 5.962], [9.713, 8.786, 9.306], [0.924, 4.25, 19.366], [9.388, 4.577, 18.552], [1.436, 1.515, 19.071], [4.554, 9.384, 21.65], [1.052, 5.503, 23.13], [2.801, 1.548, 22.753], [4.614, 8.647, 17.215], [8.05, 4.14, 21.66], [6.408, 6.652, 19.158], [2.802, 6.8, 22.758], [9.792, 5.551, 21.178], [8.054, 7.948, 23.184], [9.79, 0.3, 21.167], [1.052, 7.946, 23.18], [4.535, 9.559, 19.563], [1.052, 4.137, 21.655], [5.231, 0.172, 17.293], [2.873, 9.724, 17.416], [8.308, 9.526, 19.578], [6.305, 8.27, 21.369], [5.513, 8.95, 15.283], [2.801, 5.55, 21.174], [4.333, 7.041, 18.673], [2.899, 5.726, 19.066], [8.049, 2.695, 23.182], [8.051, 9.386, 21.65], [9.798, 3.024, 21.366], [9.996, 7.994, 18.901], [9.801, 8.27, 21.366], [1.051, 9.385, 21.651], [8.046, 0.253, 23.124], [9.461, 0.061, 17.367], [9.535, 9.301, 15.482], [7.874, 3.682, 17.275], [9.798, 1.55, 22.752], [6.3, 3.024, 21.368], [3.273, 0.621, 18.892], [6.303, 5.552, 21.176], [3.228, 2.03, 17.357], [8.538, 6.513, 18.918], [10.053, 0.741, 19.125], [9.981, 2.548, 17.952], [4.553, 0.25, 23.123], [2.803, 3.021, 21.363], [1.052, 2.694, 23.175], [8.367, 1.716, 16.668], [6.299, 0.301, 21.164], [4.552, 7.945, 23.18], [7.849, 4.01, 19.661], [2.802, 8.271, 21.366], [5.602, 2.981, 16.691], [6.303, 6.799, 22.763], [4.483, 4.35, 19.558], [6.109, 3.221, 18.714], [6.3, 1.546, 22.753], [7.523, 1.511, 18.593], [5.003, 1.637, 19.349], [1.044, 0.253, 23.123], [6.395, 10.397, 19.031], [3.135, 0.874, 15.013], [1.556, 3.102, 17.631], [1.165, 6.868, 18.664], [3.191, 7.649, 16.012], [0.684, 9.543, 19.511], [8.049, 5.504, 23.14], [9.801, 6.801, 22.762], [4.549, 2.693, 23.182], [4.552, 4.137, 21.657], [2.799, 0.298, 21.17], [7.808, 10.548, 15.497], [4.552, 5.503, 23.132], [10.184, 4.989, 16.611], [10.412, 4.676, 14.033], [5.258, 6.958, 12.962], [7.055, 6.692, 14.128], [1.521, 1.505, 14.621], [4.55, 1.514, 16.108], [6.452, 8.4, 18.159], [3.985, 6.475, 14.55], [0.698, 0.194, 15.481], [2.481, 4.899, 17.346], [0.46, 8.35, 13.04], [6.217, 5.314, 17.849], [9.194, 2.756, 15.237], [2.315, 9.559, 15.418], [0.808, 8.08, 14.789], [5.485, 5.638, 15.315], [6.53, 4.537, 16.251], [10.134, 8.009, 16.986], [1.197, 6.678, 16.408], [4.213, 10.272, 11.74], [8.309, 7.974, 14.842]]}, "run_times": ["melt and quench of 2 cells with the learned potential PET-MAD, 64 runs (164 atoms): 2,060 to 5,225 s each on 4 vCPUs (AMD EPYC, Intel Xeon).", "r²SCAN relaxation, 128 runs (164 atoms): 98 to 963 s each on 16 vCPUs (AMD EPYC, Intel Xeon).", "HSE06 single point, 4 runs (164 atoms): 377 to 1,376 s each on 16 vCPUs (AMD EPYC, Intel Xeon)."]}